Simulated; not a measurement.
{"material": "amorphous Mg₆₁Ta₃₂Ni₇", "family": "amorphous metals", "design": {"base": "Mg", "second": "Ni", "second_percent": 7, "third": "Ta", "third_percent": 32, "fourth": null, "fourth_percent": 0}, "nominal_atomic_percent": {"Mg": 61.0, "Ni": 7.0, "Ta": 32.0}, "method": "One cell of this glass, which learned potentials quenched from the melt and DFT then relaxed. One cell's values scatter about the glass's. So fast a quench leaves more disorder than a real glass has, and the composition may really crystallise or unmix. VASP then calculated the cells in r²SCAN at one k-point, without spin. A cell counts as relaxed if no force is over 0.15 eV/Å. For the moduli, our DFT code relaxed the atoms of this cell further, to a tolerance of 0.01 eV/Å, in r²SCAN at one k-point, at VASP's volume and with spin treated as in VASP. Atoms moved by up to 0.16 Å, so the moduli are of a slightly different structure from the other values'. Our DFT code then relaxed the atoms again under each of six strains, at ±1%. A cell gives no moduli if an atom then moves by over 0.15 Å. One k-point is coarse for a metal, so a finer mesh could move the moduli either way. The moduli are Voigt's averages, an upper bound. Neighbours are counted within the mean of their solid-angle shells, and their means are over the atoms. The mean bond length averages each kind of bond's median. The formation energy is from the elements' crystals and molecules, whose runs had their own cutoff and k-meshes, with no correction.", "check_against_measurements": {"summary": "Against measurements on amorphous metals, this method's mean error, and its root-mean-square error in a change, were: density 3% high and 9% (31 cases); Young's modulus 9% low and 17% (58 cases, and 2 with no value). Over amorphous materials of all sorts, they were 1% high and 2% for 50 bond lengths, and 1% high and 13% for 53 coordination numbers. No formation energy or thermal conductivity was compared. Magnetisations were compared almost only for alloys rich in Fe, Co and Ni. The spins start parallel, so a dilute alloy can keep a moment here and really be no ferromagnet, as Co₄₅Y₅₅ did, with 0.12 T. Moduli for which DFT relaxed the atoms under strain, as here, weren't compared with measurements. In those that were, a learned potential proposed how the atoms shift, which relaxes them less fully, and so gives stiffer values. So this record's method is probably further below measured moduli, on average, than that comparison shows.", "properties": {"density": {"bar": "missed, with an error in a change of 9%, against a bar of 5.5% and 80% for predicting no change", "least_change_taken_as_resolved": "10%"}, "Young's modulus": {"bar": "unchecked", "least_change_taken_as_resolved": "22%"}}}, "caution": "Some of these results are doubtful; see the notes after them.", "atoms_in_the_cell": {"Mg": 61, "Ni": 7, "Ta": 32}, "density_g_per_cm3": 6.277, "youngs_modulus_gpa": 50.001, "mean_coordination": 12.08, "mean_bond_length_angstrom": 3.035, "formation_energy_ev_per_atom": 0.16, "bulk_modulus_gpa": 60.498, "shear_modulus_gpa": 18.352, "failures": [], "structure_from_the_learned_potential": {"cubic_cell_side_angstrom": 12.695, "positions_angstrom": {"Mg": [[6.097, 1.889, 0.404], [6.328, 12.477, 7.482], [2.431, 3.578, 0.202], [10.52, 5.476, 0.304], [0.737, 1.992, 6.592], [3.995, 0.922, 4.918], [6.114, 10.472, 4.886], [3.561, 1.321, 2.054], [0.59, 5.017, 5.52], [8.786, 2.739, 8.319], [7.097, 12.226, 11.355], [9.422, 0.039, 9.443], [4.337, 11.875, 9.631], [10.063, 7.471, 6.667], [2.937, 2.976, 9.85], [8.56, 7.824, 9.391], [3.605, 8.862, 9.589], [6.837, 1.66, 3.696], [10.915, 4.564, 7.163], [2.818, 6.448, 4.24], [8.797, 10.228, 7.074], [11.808, 2.37, 9.087], [5.094, 5.029, 8.659], [3.451, 0.736, 11.894], [8.005, 4.959, 10.24], [5.901, 7.319, 10.626], [3.953, 10.5, 6.943], [11.727, 2.84, 4.103], [4.94, 4.088, 2.054], [1.058, 4.807, 8.466], [8.197, 12.68, 1.541], [6.128, 2.774, 6.548], [5.254, 5.654, 5.504], [3.134, 7.013, 7.258], [2.306, 3.538, 3.535], [6.68, 10.103, 9.374], [1.154, 0.501, 3.315], [5.379, 11.888, 2.24], [12.581, 2.819, 1.299], [7.636, 4.741, 0.534], [9.044, 3.197, 5.29], [0.238, 7.52, 7.542], [6.918, 7.685, 4.228], [2.707, 6.112, 10.71], [5.104, 4.474, 11.69], [9.539, 2.797, 1.858], [10.203, 5.72, 3.798], [5.912, 7.235, 0.817], [7.863, 5.498, 7.045], [8.879, 11.469, 4.083], [11.151, 6.357, 9.834], [6.021, 8.071, 7.223], [6.018, 2.053, 9.761], [5.108, 10.245, 12.373], [12.689, 4.278, 11.278], [3.122, 6.165, 1.311], [8.84, 0.484, 6.344], [8.665, 2.212, 11.559], [7.307, 4.749, 3.531], [3.24, 3.783, 6.447], [3.461, 1.014, 7.675]], "Ni": [[1.003, 2.044, 11.35], [8.333, 6.952, 11.926], [9.227, 10.343, 10.217], [4.858, 3.317, 4.388], [4.302, 8.43, 5.079], [9.601, 1.168, 3.837], [10.857, 1.867, 6.653]], "Ta": [[0.487, 6.909, 0.03], [7.988, 9.37, 12.151], [11.078, 9.345, 8.862], [2.768, 8.552, 12.547], [1.835, 9.112, 5.477], [4.357, 8.949, 2.597], [1.343, 11.826, 6.033], [0.64, 0.027, 0.165], [1.306, 0.277, 9.593], [11.478, 7.804, 2.007], [7.247, 9.68, 2.138], [3.077, 10.915, 3.98], [11.704, 9.972, 6.073], [0.614, 8.489, 10.49], [1.137, 10.296, 8.364], [12.606, 10.518, 3.388], [1.603, 8.382, 2.455], [0.052, 9.926, 0.416], [10.631, 8.516, 11.87], [11.151, 0.161, 2.035], [12.376, 7.65, 4.588], [12.059, 11.24, 10.545], [11.848, 12.304, 7.758], [11.508, 12.694, 4.995], [10.053, 11.723, 12.28], [2.136, 10.84, 11.205], [10.007, 10.158, 1.684], [2.566, 10.998, 1.331], [11.392, 1.261, 11.77], [0.388, 5.667, 2.542], [8.694, 7.494, 1.706], [9.817, 8.777, 4.016]]}}, "structure_relaxed_by_dft": {"cubic_cell_side_angstrom": 12.667, "positions_angstrom": {"Mg": [[6.005, 1.863, 0.317], [6.316, 12.407, 7.493], [2.494, 3.478, 0.118], [10.529, 5.513, 0.323], [0.718, 1.956, 6.618], [4.035, 0.914, 4.838], [6.075, 10.336, 4.934], [3.519, 1.314, 2.03], [0.468, 4.973, 5.517], [8.735, 2.712, 8.285], [7.139, 12.198, 11.274], [9.493, 0.077, 9.422], [4.325, 11.847, 9.625], [9.995, 7.505, 6.66], [2.917, 2.933, 9.796], [8.588, 7.836, 9.353], [3.632, 8.842, 9.613], [6.827, 1.768, 3.593], [10.854, 4.531, 7.259], [2.703, 6.364, 4.286], [8.848, 10.311, 7.005], [11.768, 2.23, 9.18], [5.114, 5.008, 8.601], [3.417, 0.726, 11.843], [8.027, 4.964, 10.131], [5.94, 7.269, 10.555], [3.915, 10.43, 6.98], [11.721, 2.714, 4.157], [4.975, 4.069, 2.028], [1.0, 4.731, 8.487], [8.249, 0.178, 1.403], [6.117, 2.773, 6.484], [5.208, 5.664, 5.414], [3.094, 6.994, 7.299], [2.264, 3.536, 3.506], [6.624, 10.033, 9.335], [1.135, 0.482, 3.372], [5.421, 11.906, 2.335], [12.667, 2.805, 1.385], [7.634, 4.751, 0.501], [9.074, 3.231, 5.26], [0.192, 7.463, 7.57], [7.012, 7.681, 4.208], [2.696, 6.091, 10.652], [5.12, 4.458, 11.603], [9.635, 2.92, 1.873], [10.14, 5.814, 3.84], [5.913, 7.242, 0.782], [7.829, 5.483, 6.943], [8.5, 11.605, 3.962], [11.147, 6.339, 9.907], [6.009, 8.012, 7.193], [5.95, 2.04, 9.69], [5.118, 10.233, 12.371], [0.02, 4.207, 11.338], [3.053, 6.094, 1.336], [8.713, 0.561, 6.261], [8.579, 2.283, 11.492], [7.329, 4.777, 3.514], [3.196, 3.793, 6.42], [3.479, 0.977, 7.58]], "Ni": [[0.951, 1.872, 11.266], [8.465, 6.911, 11.844], [9.125, 10.364, 10.105], [4.802, 3.317, 4.36], [4.256, 8.354, 5.048], [9.577, 1.203, 3.785], [10.805, 1.744, 6.684]], "Ta": [[0.464, 6.966, 0.008], [8.011, 9.342, 12.107], [11.063, 9.423, 8.931], [2.803, 8.522, 12.549], [1.824, 9.054, 5.475], [4.391, 8.932, 2.592], [1.302, 11.754, 5.992], [0.662, 12.667, 0.292], [1.394, 0.195, 9.426], [11.453, 7.855, 2.028], [7.204, 9.697, 2.079], [3.103, 10.864, 4.032], [11.745, 9.891, 6.123], [0.647, 8.534, 10.506], [1.137, 10.242, 8.371], [12.659, 10.474, 3.359], [1.632, 8.313, 2.491], [0.094, 9.913, 0.45], [10.65, 8.51, 11.846], [11.156, 0.199, 2.007], [12.343, 7.636, 4.602], [12.103, 11.411, 10.554], [11.846, 12.241, 7.701], [11.261, 12.375, 4.897], [10.045, 11.556, 12.246], [2.152, 10.825, 11.227], [9.999, 10.229, 1.762], [2.61, 10.958, 1.392], [11.242, 1.282, 11.99], [0.327, 5.679, 2.546], [8.699, 7.55, 1.671], [9.811, 8.985, 4.068]]}}, "notes_on_the_results": {"known_limit": "A later test found that the cells of amorphous Mg₆₁Ta₃₂Ni₇ have partly unmixed. On average, Mg is 90% of the atoms in a cell's richer half and 37% in the other, where a random mix would give about 69% and 53%. The means over the cells may therefore depend on their size, and needn't be a uniform film's."}, "run_times": ["tight r²SCAN relaxation in our DFT code, 6 runs (100 atoms): 59 to 114 s each on 16 vCPUs (AMD EPYC, Intel Xeon).", "r²SCAN relaxations in our DFT code at a strain of each sign, 32 runs (100 atoms): 100 to 303 s each on 16 vCPUs (AMD EPYC, Intel Xeon)."]}